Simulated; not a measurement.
{"formula": "Nd2Te3", "space_group": "Pnma", "property": "an insulator's optical gap, which is its quasiparticle gap less the exciton's binding", "method": {"name": "G₀W₀ with the Wannier–Mott model, starting from the crystal as relaxed in r²SCAN+rVV10", "program": "dft", "as_run": ["Optical gap by G₀W₀, with the Wannier–Mott model in place of the Bethe–Salpeter equation, in the DFT code, from r²SCAN's states on its structure from r²SCAN+rVV10. Spin–orbit coupling, phonons and the ions' screening are left out."], "by_quantity": ["optical gap: G₀W₀ and the Wannier–Mott model, for the lowest exciton, which may be dark or indirect; with the binding by the Wannier–Mott model"], "in_general": "The lowest singlet exciton's binding energy is taken off G₀W₀'s gap from r²SCAN, which copper can make 1 eV too low. Spin–orbit coupling, phonons and the ions' screening are left out. The result missed 45 measured optical gaps above 3 eV by 0.4 eV on average, against HSE06's 0.8. It was 0.3 eV too high in d⁰ and f⁰ oxides under 5 eV, probably partly because our basis is incomplete, and averaged 0.3 too low above 5 eV. The DFT code calculates the quasiparticle levels and solves the equation. Our own scripts extrapolate both in k-points and basis, subtract the binding from the gap, and use the Wannier–Mott formula for an exciton that is too wide.", "caveats": ["No parameter was fitted to measurement, but r²SCAN is G₀W₀'s usual start here because it came nearest to measured gaps in tests, which may have included this crystal.", "Our PAW files hold the 4f electrons of Nd in the core, as those of a trivalent ion, so its 4f moments and levels are left out unless a method treats that shell by name."]}, "notes": ["Optical gap by G₀W₀, with the Wannier–Mott model in place of the Bethe–Salpeter equation, in the DFT code, from r²SCAN's states on its structure from r²SCAN+rVV10. Spin–orbit coupling, phonons and the ions' screening are left out.", "The 4f electrons of Nd are held in the core, so this is the gap between the other bands, and any 4f level inside it is missed. There is no harder PAW file with that core, so every run has the usual one for Nd. Spin–orbit coupling on Te can narrow the gap by tenths of an eV or more where its p or d states form a band edge, above all a degenerate one, and any change that the coupling has been found to make in this crystal's gap by another method is a guide to how much."], "caution": "Some of these results are doubtful; see the notes after them.", "values": {"optical_gap_by_G₀W₀_and_the_Wannier–Mott_model_in_eV": "0.69 (with the binding by the Wannier–Mott model)", "energy_of_the_lowest_direct_exciton_by_G₀W₀_and_the_Wannier–Mott_model_in_eV": 0.69, "excess_of_the_least_direct_gap_over_the_band_gap_by_G₀W₀_before_the_exciton_in_eV": 0, "binding_energy_of_the_exciton_that_the_optical_gap_counts_in_eV": "0.02 (by the Wannier–Mott model)", "band_gap_by_G₀W₀_before_the_exciton_in_eV": 0.71, "is_found_to_have_a_dark_or_weak_lowest_exciton_with_no_bright_line_within_0.4_eV_(counted_as_no_if_its_brightness_isn't_calculated)": false}, "structure": {"cell": {"a": 12.294, "b": 4.411, "c": 11.982}, "sites": [["Nd", "4c", 0.0166, 0.25, 0.1874], ["Nd", "4c", 0.1961, 0.25, 0.4985], ["Te", "4c", 0.1193, 0.25, 0.9428], ["Te", "4c", 0.2748, 0.25, 0.1982], ["Te", "4c", 0.4569, 0.25, 0.8764]], "relaxed_in": "r²SCAN+rVV10", "starting_structure": "a measured one from the Crystallography Open Database"}, "notes_on_the_results": {"notes": ["Band gap by G₀W₀: 0.71 eV, direct, at Γ.", "The bands' curvature at r²SCAN's least direct gap suggests an exciton with a radius of 29 Å, too wide for the equation's k-meshes, so the equation wasn't tried. The Wannier–Mott model stands in, with r²SCAN's masses and an electronic permittivity of 11.44 by perturbation theory. It gives a binding energy of 0.02 eV. The exciton's brightness isn't calculated.", "Optical gap: 0.69 eV, with a numerical error of about 0.06 eV.", "In r²SCAN the edge states lie only 0.16 eV apart, which screens too strongly, so one step of GW from it is unreliable."], "on_the_method": {"caveats": ["The bands' curvature at r²SCAN's least direct gap suggests an exciton with a radius of 29 Å, too wide for the equation's k-meshes, so the equation wasn't tried. The Wannier–Mott model stands in, with r²SCAN's masses and an electronic permittivity of 11.44 by perturbation theory. It gives a binding energy of 0.02 eV."], "uncertainty_of_the_calculation": {"optical gap": "0.06 eV"}}}, "run_times": {"this_calculation": ["G₀W₀@r²SCAN quasiparticle energies with their ground state, 3 runs (20 atoms): from 31 s (4 k-points, 1,615 bands, 100 eV screening cutoff) to 2.1 min (2 k-points, 3,267 bands, 165 eV screening cutoff) on 16 vCPUs (Intel Xeon), summing to 4.0 min.", "G₀W₀@r²SCAN quasiparticle energies with their ground state, 2 runs (20 atoms, 2 k-points): 56 s (1,615 bands, 100 eV screening cutoff) and 1.8 min (1,727 bands, 105 eV screening cutoff) on 4 vCPUs (AMD EPYC).", "G₀W₀@r²SCAN quasiparticle energies with their ground state (20 atoms, 2 k-points, 6,325 bands, 260 eV screening cutoff): 4.8 min on 60 vCPUs (AMD EPYC).", "r²SCAN+rVV10 single point with band energies (20 atoms, 40 k-points, bands at 3 k-points): 8 s on 16 vCPUs (AMD EPYC).", "r²SCAN single point (20 atoms, 20 k-points): 15 s on 4 vCPUs (AMD EPYC).", "r²SCAN single point (20 atoms, 72 k-points): 14 s on 16 vCPUs (Intel Xeon).", "r²SCAN single point with band energies, 2 runs (20 atoms): 16 s (40 k-points, bands at 48 k-points) and 19 s (72 k-points, bands at 53 k-points) on 16 vCPUs (AMD EPYC).", "r²SCAN single point with band energies (20 atoms, 40 k-points, bands at 4 k-points): 23 s on 4 vCPUs (AMD EPYC).", "r²SCAN DFPT permittivity and Born charges with their ground state (20 atoms, 126 k-points, 504-point k-mesh for the field's response in a reduced basis): 6.8 min on 32 vCPUs (AMD EPYC).", "Together these used 10 vCPU-hours."]}}